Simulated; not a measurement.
{"formula": "Ca2PtAg", "space_group": "Fm-3m", "property": "optical response and colour of a metal", "method": {"name": "r²SCAN", "program": "dft", "known_error": "In our tests on 21 metals, its reflectance near 633 nm missed the measured one by 4 percentage points in the median, but by 19 to 28 in copper, TiN and AuAl₂, and in an earlier test by 38 in VN."}, "notes": ["The spectrum is that of independent particles, without local fields or spin–orbit coupling. The free electrons' damping isn't calculated, but taken as 0.1 eV. The transitions between bands are smeared by 0.1 eV, and their lifetimes, which would smooth peaks and dips, are left out.", "A reflectance is a flat surface's at normal incidence, and the colour is that of its mirror reflection in daylight. They and ε are means over polarisations. The film is free-standing and has that mean ε, and the sunlight is AM1.5G. The sphere is far smaller than the wavelength, and a value for a range is a mean over photon energy. The dip is the lowest clear local minimum from 390 to 750 nm, and its place is only rough.", "r²SCAN puts the filled d bands of Ag too high, so any transitions from them begin too low, in a true metal by some tenths of an eV.", "The lowest plasmon is taken as the first energy at which ε₁ rises through zero with an ε₂ under 2, or under 5 if that zero is sharp. The strongest peak of energy loss can lie far higher. Over 8 eV ε₁ often grazes zero, so the plasmon can be many eV wide, and another zero could have counted. Its energy hasn't been tested against measurement."], "caution": "The crystal's structure or ground state is in some doubt; see the notes after the results.", "structure": {"cell": {"a": 7.117}, "sites": [["Ca", "8c", 0.25, 0.25, 0.25], ["Pt", "4a", 0, 0, 0], ["Ag", "4b", 0.5, 0.5, 0.5]], "relaxed_in": "r²SCAN", "starting_structure": "a calculated one from the Alexandria database"}, "values": {"unscreened_plasma_energy_of_free_electrons_eV": 5.35, "lowest_plasmon_eV": 9.99, "interband_onset_eV": null, "reflectance_percent": {"450 nm": 43, "550 nm": 65, "633 nm": 68, "650 nm": 68}, "permittivity_at_633_nm": {"ε1": -11, "ε2": 12}, "dip_in_reflectance": {"wavelength_nm": 470, "reflectance_percent": 41}, "interband_ε2": {"0.5 eV": 32, "0.75 eV": 15, "1 eV": 17, "1.25 eV": 14, "1.5 eV": 21, "2 eV": 11, "3 eV": 7.4, "5 eV": 4.3}, "plasmonic_quality_−ε1/ε2_at_633_nm": 0.92, "colour_CIELAB": {"L*": 83, "a*": 0, "b*": 19, "C*": 19}, "sunlight_absorbed_by_an_opaque_piece_percent": 37, "daylight_through_a_10_nm_film_percent": 44, "absorption_of_a_small_sphere_in_water_um2_per_um3": {"400 to 700 nm": 31, "700 to 1350 nm": 6.6}, "mean_interband_ε2_from_800_to_2500_nm": 18}, "ground_state": {"method": "r²SCAN", "program": "dft", "energy_above_hull_meV_per_atom": 39, "magnetic_order": "none"}, "notes_on_the_results": {"notes": ["The mean ε₁ first rises through zero at 4.45 eV, but with an ε₂ of 2.9 that is too damped to count as a plasmon. With such a loss a zero counts only if its width is under a fifth of its energy, and this one's width is 1.36 eV. The lowest zero that is sharp, or has little loss, is the plasmon at 9.99 eV.", "Up to 8 eV, the mean ε₂ of the transitions between bands has 5 peaks, of which the lowest in energy and the most prominent are 23 at 1.6 eV, 8.0 at 2.8 eV, 5.4 at 5.3 eV and 5.6 at 6.2 eV. It is already over 1 at 0.3 eV, the lowest energy that is looked at, so no onset is given. A clear window, in which it stays under 1 just above the plasmon, is looked for only where the plasmon lies under 5 eV.", "Between 0.5 and 5 eV, a small sphere of it in water absorbs with its most prominent peak at 4.06 eV, where its cross-section for each volume is 87 μm² per μm³ and ε is −1.3 + 3.7i. The sphere's plasmon needs ε₁ near −3.5 and a small ε₂.", "The remaining notes are on the crystal's structure and ground state.", "The crystal lies 39 meV per atom above another structure of this formula, one from Alexandria in space group P2_1/m."]}, "run_times": {"this_property": ["r²SCAN single point with independent-particle optics (4 atoms, 9×9×9 k-mesh, 72 bands, k·p interpolation between the k-points): 19 s on 4 vCPUs (AMD EPYC)."]}}